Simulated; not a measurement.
{"formula": "SrBiO3", "space_group": "R-3", "property": "band gap under pressure", "method": {"name": "r²SCAN, from cells of slightly less and more volume with the shape and atoms relaxed, at 0 K", "program": "dft", "known_error": "In our tests of r²SCAN on nine mostly stiff crystals without moments, the gap's dE/d ln V was on average 1.0 eV from the measured one and its dE/dP 7 meV per GPa, though a soft crystal's error per GPa can be many times that."}, "notes": ["The slopes leave out spin–orbit coupling, which can change them."], "caution": "Some of these results are doubtful; see the notes after them.", "structure": {"cell": {"a": 6.104, "c": 14.571}, "sites": [["Sr", "6c", 0, 0, 0.2382], ["Bi", "3a", 0, 0, 0], ["Bi", "3b", 0, 0, 0.5], ["O", "18f", 0.0258, 0.4198, 0.7513]], "relaxed_in": "r²SCAN", "starting_structure": "a guess, made by putting other elements into another crystal's structure, and relaxing or resizing it with learned potentials"}, "values": {"gap_slope_with_pressure_meV_per_GPa": 10.3, "gap_slope_with_log_volume_eV": -1.15, "least_direct_gap_slope_with_log_volume_eV": -2.13, "hydrostatic_bulk_modulus_GPa": 111}, "ground_state": {"method": "r²SCAN", "program": "dft", "energy_above_hull_meV_per_atom": 23, "band_gap_eV": 0.86, "band_gap_with_spin_orbit_eV": 0.78, "magnetic_order": "none"}, "notes_on_the_results": {"notes": ["With 2% less and more volume (steps of 0.02 in ln V), and the shape and atoms relaxed, the pressure changes by +2.34 and −2.11 GPa, which is a bulk modulus of 111 GPa. Each 1% of volume changes a by 0.25% and c by 0.50%.", "The r²SCAN gap changes by +23 meV when squeezed and by −23 meV when stretched, so dE/d ln V is −1.15 eV and dE/dP is 10.3 meV per GPa.", "The least direct gap changes by +41 meV when squeezed and by −44 meV when stretched, so its dE/d ln V is −2.13 eV and its dE/dP is 19.1 meV per GPa.", "Its elastic constants didn't settle whether the structure is mechanically stable, and these results are for it with its symmetry kept.", "The remaining notes are on the crystal's structure and ground state.", "The crystal lies 23 meV per atom above another structure of this formula, a measured one (COD 1008815) in space group P2_1/c.", "At its size, the gap in r²SCAN is typically 20 to 40% too narrow, by our tests, and can be under half the real one."]}, "run_times": {"this_property": ["r²SCAN relaxation in a fixed cell, 5 runs (10 atoms, 6×6×6 k-mesh): from 6 s (1 step) to 10 s (5 steps) on 16 vCPUs (AMD EPYC), summing to 43 s.", "r²SCAN single point with band energies, 3 runs (10 atoms, bands at 44 k-points): from 12 s (162 k-points) to 12 s (5×5×5 k-mesh) on 4 vCPUs (AMD EPYC), summing to 36 s.", "Together these used 14 vCPU-minutes."]}}